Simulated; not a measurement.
{"formula": "Ag2HgSnSe3S", "space_group": "Cm", "property": "surface energy and band edges", "of": {"face": "(1 1 -1)", "terminations": ["half a plane of Hg, with S at 0.84 Å beneath it as cut", "half a plane of Hg, with Se at 0.52 Å beneath it as cut"]}, "method": {"name": "r²SCAN+rVV10 on a slab", "program": "dft"}, "notes": ["The cut leaves half of one plane on each side, and a face that ends in a whole plane can have very different values.", "The cut breaks 3.7 Hg–Se (2.64 to 2.67 Å), 2.5 Ag–S (2.48 Å), 2.5 Ag–Se (2.67 Å) and 1.2 Hg–S (2.66 Å) bonds per nm², for the two new faces together.", "The slab's two sides differ, so its energy and stress are their means, and any pair of numbers is in the order of the terminations.", "The slab is bare and stoichiometric. A learned potential (PET-OMat) chose its cut and starting positions, from which r²SCAN+rVV10 relaxed it, with its middle held.", "The values leave out spin–orbit coupling.", "The remaining notes are on the crystal's structure and ground state.", "The ground state's two gaps alone don't show whether spin–orbit coupling has inverted the bands.", "r²SCAN+rVV10 puts Cu's and Ag's filled d levels too high, so such a compound's gap is typically 0.6 to 1.1 eV too narrow, and can close."], "caution": "Some of these results are doubtful; see the notes after them.", "structure": {"cell": {"a": 8.322, "b": 8.426, "c": 7.347, "beta": 124.2}, "sites": [["Ag", "4b", 0, 0.2289, 0], ["Hg", "2a", 0.5324, 0, 0.4838], ["Sn", "2a", 1.0208, 0, 0.4839], ["Se", "2a", 0.6487, 0, 0.2159], ["Se", "4b", 0.1242, 0.2418, 0.7356], ["S", "2a", 0.146, 0, 0.2554]], "relaxed_in": "r²SCAN+rVV10", "starting_structure": "a calculated one from the Open Quantum Materials Database", "slab": {"atoms": 48, "thickness_A": 15.9, "surface_cell": {"a": 7.38, "b": 11.18, "gamma": 76.3}}}, "values": {"mean_surface_energy_J_per_m2": null, "ionisation_energy_eV": null, "electron_affinity_eV": null}, "ground_state": {"method": "r²SCAN+rVV10", "program": "dft", "energy_above_hull_meV_per_atom": 24, "magnetic_order": "none"}, "notes_on_the_results": {"notes": ["More than 3.5 Å below the face, neighbouring atoms move 0.6 Å against each other as the slab relaxes, so it may no longer be a piece of this crystal. So its figures are unreliable, and none is given as a value."], "on_the_method": {"known_error": "None applies, since it gives no value."}}, "run_times": {"this_property": ["The learned potential PET-OMat, first guess at the structure, which DFT may not use (8 atoms): 9 s on 4 vCPUs (AMD EPYC).", "The learned potential PET-OMat, screening and relaxations of candidate slabs, 4 runs (at most 128 atoms): from 50 s (1 face) to 3.5 min (13 faces) on 16 vCPUs (AMD EPYC), summing to 6.5 min.", "r²SCAN+rVV10 single point, 12 runs: from 43 s (48 atoms, 6 k-points, cell with vacuum) to 4.3 min (64 atoms, 40 k-points, cell with vacuum) on 16 vCPUs (AMD EPYC), summing to 22 min.", "r²SCAN+rVV10 single point, 5 runs: from 47 s (8 atoms, 150 k-points) to 3.1 min (24 atoms, 16 k-points, cell with vacuum) on 4 vCPUs, summing to 6.6 min.", "r²SCAN+rVV10 relaxation in a fixed cell, 3 runs (cell with vacuum, 7 steps): from 84 s (48 atoms, 6 k-points) to 2.0 min (64 atoms, 6 k-points) on 16 vCPUs, summing to 5.1 min.", "r²SCAN+rVV10 relaxation in a fixed cell (48 atoms, 6 k-points, cell with vacuum, 7 steps): 6 s on one H100 GPU.", "r²SCAN+rVV10 relaxation in a fixed cell (24 atoms, 9 k-points, cell with vacuum, 9 steps): 87 s on 4 vCPUs (AMD EPYC 9R45).", "r²SCAN+rVV10 single point with band energies, 2 runs (cell with vacuum): 78 s (40 atoms, 16 k-points, bands at 20 k-points) and 3.8 min (64 atoms, 12 k-points, bands at 17 k-points) on 16 vCPUs (AMD EPYC).", "r²SCAN+rVV10 single point with band energies, 2 runs (8 atoms, bands at 1 k-point): 15 s (75 k-points) and 18 s (100 k-points) on 4 vCPUs (AMD EPYC).", "HSE06 single point with band energies, 2 runs (8 atoms, 75 k-points): 39 s (bands at 5 k-points) and 43 s (bands at 1 k-point) on 16 vCPUs (AMD EPYC).", "HSE06 single point (8 atoms, 75 k-points): 53 s on 16 vCPUs (AMD EPYC).", "HSE06 single point (48 atoms, 6 k-points, cell with vacuum): 35 min on 32 vCPUs (AMD EPYC).", "Together these used 30 vCPU-hours and 6 s of an H100.", "These runs were for 4 cuts of its faces together."]}}